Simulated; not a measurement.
{"formula": "YbS", "space_group": "Fm-3m", "property": "the elastic constants, and the bulk, shear and Young's moduli", "method": {"name": "small strains, starting from the crystal as relaxed in MS2", "program": "VASP 6.6.1", "run_in": "MS2", "as_run": ["VASP strained the relaxed crystal, in MS2."], "in_general": "The cell is strained slightly along each independent direction, its atoms are relaxed, and the elastic constants are read from the stresses, in the ground state's own method and magnetic order. The moduli are Hill's means for a dense polycrystal at 0 K. They say how a perfect crystal gives at first, and nothing of when it yields or breaks. Our DFT code, VASP or ABINIT gives the forces and stresses, and our own scripts fit the constants to them. Outside our DFT code they also relax the atoms, and they correct VASP's stress for its cutoff."}, "notes": ["VASP strained the relaxed crystal, in MS2."], "structure": {"cell": {"a": 5.507}, "sites": [["Yb", "4a", 0, 0, 0], ["S", "4b", 0.5, 0.5, 0.5]], "relaxed_in": "MS2", "starting_structure": "a measured one from the Crystallography Open Database"}, "values": {"bulk_modulus_in_GPa": 76, "shear_modulus_in_GPa": 58, "Young's_modulus_in_GPa": 138}, "notes_on_the_results": {"notes": ["Elastic constants in GPa (atoms relaxed under strains of about 2%): C₁₁ = 199, C₁₂ = 13.7, C₄₄ = 41.7.", "A polycrystal, by Hill's mean: bulk modulus 75.6 GPa, shear modulus 57.8 GPa, Young's modulus 138 GPa, Poisson's ratio 0.20."]}, "run_times": {"this_calculation": ["The learned potential PET-OMat, finite-difference Hessian to precondition DFT's relaxation, 2 runs (2 atoms): 1 s each on 4 vCPUs (Intel Xeon).", "VASP, MS2 relaxation in a fixed cell for the elastic constants, 2 runs (2 atoms, 21×21×21 k-mesh, 1 step): 8.4 to 11 min each on 16 vCPUs.", "Together these used 5.2 vCPU-hours."]}}